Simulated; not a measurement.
{"formula": "Na2UPuBr8", "space_group": "P2/m", "property": "orbital make-up of the electronic states", "method": {"name": "r²SCAN+U (U = 1 eV on uranium and 1 eV on Pu), with Löwdin's projections of the states", "program": "dft", "known_error": "We haven't tested it with a U on an f shell, and without a U another choice of orbitals often changes a share by 10 to 60% of itself, and typically moves a centre by 0.1 eV, or by 0.3 for an early metal's d and 0.7 for a metal's p."}, "notes": ["The DFT code projects the states on free atoms' orbitals, made orthogonal by Löwdin's method, and our own script averages over energy, so counts and shares are approximate.", "A shell's centre is the mean energy of the middle 80% of its filled states, over all its element's atoms, and its marks are the means around their 10% and 90% points. Its count includes its share of the bonds, so a formally empty shell has one too.", "The U lowers the filled states of the shell that it acts on and raises the empty ones, so these figures depend on its size.", "In reality the 5f states of U and Pu are much changed by spin–orbit coupling and by correlation, which are left out, so their figures are only a rough guide.", "The shares of the highest filled and the lowest empty state are means over any states that are degenerate with them. Those within 0.3 eV can differ, since a flatter band nearby can outweigh that state.", "The rest of the states lies in shells that aren't named, such as most elements' outer s, or in no orbital, as between the atoms. Most metals' empty p shells aren't projected on, so their neighbours' counts and shares take in part of that weight.", "The d shells of U and Pu are wide enough to take in part of the neighbours' states, so their weight in the filled states can be too high.", "These states are calculated without spin–orbit coupling, which would split Br 4p.", "The remaining notes are on the crystal's structure and ground state.", "The ground state's moments on uranium and plutonium are the spins alone, without the orbital moments that spin–orbit coupling brings. The real moments on uranium and plutonium, and their order, may be quite different, or they may vanish.", "In our tests on UO₂, CeO₂ and CeF₃, the gap in r²SCAN+U was about 1 to 3 eV too narrow (against the measured gaps in Chen and Kaltsoyannis, J. Phys. Chem. C 126, 11426, 2022; Lukens et al., Chemical Science, 2023; and Itoh et al., Journal of Luminescence, 2009).", "r²SCAN+U can choose the wrong magnetic order, or give one to a crystal that really has none."], "caution": "The crystal's structure or ground state is in some doubt; see the notes after the results.", "structure": {"cell": {"a": 6.673, "b": 8.87, "c": 7.048, "beta": 92.88}, "sites": [["Na", "2i", 0, 0.2509, 0], ["U", "1g", 0.5, 0, 0.5], ["Pu", "1h", 0.5, 0.5, 0.5], ["Br", "2m", 0.238, 0, 0.1634], ["Br", "2n", 0.2356, 0.5, 0.1724], ["Br", "4o", 0.2704, 0.2519, 0.6584]], "relaxed_in": "r²SCAN+U (U = 1 eV on uranium and 1 eV on Pu)", "starting_structure": "a calculated one from the Alexandria database"}, "values": {"filled_shells": {"U 6d": {"electrons_per_atom": 1.7, "centre_eV": null, "lower_mark_eV": null, "upper_mark_eV": -2.9}, "U 5f": {"electrons_per_atom": 3.2, "centre_eV": -0.21, "lower_mark_eV": -2.0, "upper_mark_eV": 0.0}, "Pu 6d": {"electrons_per_atom": 1.8, "centre_eV": null, "lower_mark_eV": null, "upper_mark_eV": -3.0}, "Pu 5f": {"electrons_per_atom": 5.3, "centre_eV": -1.88, "lower_mark_eV": -3.1, "upper_mark_eV": -1.4}, "Br 4p": {"electrons_per_atom": 5.4, "centre_eV": -3.24, "lower_mark_eV": -4.3, "upper_mark_eV": -2.4}}, "shares_within_0.3_eV_of_the_valence_band_top_percent": {"U 5f": 93, "Br 4p": 6, "Pu 5f": 1, "the rest": 1}, "shares_within_0.3_eV_of_the_conduction_band_bottom_percent": {"Pu 5f": 91, "Br 4p": 7, "U 5f": 1, "the rest": 1}, "shares_of_the_highest_filled_state_percent": {"U 5f": 89, "Br 4p": 11, "the rest": 1}, "shares_of_the_lowest_empty_state_percent": {"Pu 5f": 93, "Br 4p": 5, "U 6d": 1, "the rest": 1}, "other_spins_edge_below_the_valence_band_top_eV": 2.18, "other_spins_edge_above_the_conduction_band_bottom_eV": 1.75, "top_and_bottom_have_opposite_spins": false}, "ground_state": {"method": "r²SCAN+U", "program": "dft", "energy_above_hull_meV_per_atom": 39, "magnetic_order": "ferromagnetic", "kind_of_order_is_decided_in_this_method": false}, "notes_on_the_results": {"notes": ["Part of U 6d lies far down, among the s bands, which pull its lower mark down to −15.5 eV, and can pull its centre too, which comes out at −5.27 eV, so neither is given as a value.", "Part of Pu 6d lies far down, among the s bands, which pull its lower mark down to −15.5 eV, and can pull its centre too, which comes out at −5.79 eV, so neither is given as a value.", "Energies are from the valence-band top, and states are counted down to −12 eV, or −17 for U 6d, Pu 6d and Br 4p. A shell may have gaps between its marks, so its centre is a mean and needn't be a level. Weight in a distant band can pull a mark far out, and the centre too.", "The remaining notes are on the crystal's structure and ground state.", "The magnetic order is undecided, since the lowest states are too close to rank with confidence.", "The electrons with a U may settle in several states, and this is the lowest that a search found in this cell."]}, "run_times": {"this_property": ["r²SCAN+U single point with density of states (12 atoms, 80 k-points, 504-point k-mesh for the density of states, spin-polarised): 2.4 min on 16 vCPUs (Intel Xeon)."]}}